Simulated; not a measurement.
{"formula": "Fr2YInCl6", "space_group": "Fm-3m", "property": "electric field gradients and quadrupole couplings", "method": {"name": "r²SCAN+rVV10", "program": "dft", "known_error": "In our tests on 74 crystals, 83 quadrupole couplings of various elements lay typically 10% from the measured ones, and within 25% four times in five, though small ones can be far off."}, "notes": ["The gradients are for atoms at rest. Vzz is the tensor's principal value of largest size. A coupling is the size of eQVzz/h, for the isotope's tabulated quadrupole moment Q (Stone, IAEA, INDC(NDS)-0833, 2021).", "Spin–orbit coupling is left out, which can move the gradients at and beside In. In our tests it moved some heavy elements' by next to nothing, and Bi's in Bi₂Se₃ by over half.", "The remaining notes are on the crystal's structure and ground state.", "Nearly all the compounds of Fr from which the hull is built are copies of like elements' compounds, so a missing competing phase is likelier than usual.", "The gap of a halide in r²SCAN+rVV10 is typically 25 to 35% too narrow, by our tests."], "values": {"sites": {"Fr": {"Vzz_1e21_V_per_m2": 0.0}, "Y": {"Vzz_1e21_V_per_m2": 0.0}, "In": {"Vzz_1e21_V_per_m2": 0.0}, "Cl": {"Vzz_1e21_V_per_m2": 3.68, "asymmetry": 0.0, "Vzz_axis": "along ⟨100⟩ (towards a neighbouring Y)", "isotope": "35Cl", "quadrupole_coupling_size_MHz": 7.28, "highest_NQR_line_MHz": 3.64}}}, "structure": {"cell": {"a": 11.22}, "sites": [["Fr", "8c", 0.25, 0.25, 0.25], ["Y", "4a", 0, 0, 0], ["In", "4b", 0.5, 0.5, 0.5], ["Cl", "24e", 0.2333, 0, 0]], "relaxed_in": "r²SCAN+rVV10", "starting_structure": "a guess, made by putting other elements into another crystal's structure, with its cell estimated from like compounds, by learned potentials and a fit to DFT's volumes"}, "ground_state": {"method": "r²SCAN+rVV10", "program": "dft", "energy_above_hull_meV_per_atom": 38, "magnetic_order": "none"}, "notes_on_the_results": {"notes": ["Among the atoms of Cl, Vzz lies along 3 different directions.", "By Löwdin's projections, Cl's p orbital along the axis of Vzz holds 1.77 electrons, and the two across it 1.90 each on average. These counts move charge from anions to cations, so they compare only between sites with like neighbours, and to about 0.03 electron. In our tests an imbalance of under 0.2 electron followed the gradient poorly."]}, "run_times": {"this_property": ["r²SCAN+rVV10 single point with electric field gradients (10 atoms, 5×5×5 k-mesh): 22 s on 4 vCPUs (Intel Xeon).", "r²SCAN+rVV10 single point (10 atoms, 5×5×5 k-mesh): 30 s on 4 vCPUs (Intel Xeon).", "Together these used 3.5 vCPU-minutes."]}}